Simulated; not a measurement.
{"formula": "Rb2Ag2GeSe4", "space_group": "Fddd", "property": "spin–orbit splittings at the band edges", "method": {"name": "r²SCAN with spin–orbit coupling", "program": "dft", "known_error": "In our tests on 11 semiconductors with no atom heavier than tellurium, r²SCAN's split-off energies were typically 5% under the measured ones (in Carrier and Wei, arXiv:cond-mat/0403409), while its gaps are usually too narrow, and its spin splittings have had only one test against measurement (Sakano et al., arXiv:1205.3005)."}, "notes": ["The bands, and so the gap, were made self-consistent with spin–orbit coupling, with no atom moved.", "The crystal has an inversion, which with time reversal keeps every level twofold, so no band's spins are split.", "Coordinates of k are in the reciprocal axes of the conventional cell.", "The remaining notes are on the crystal's structure and ground state.", "r²SCAN+rVV10 puts Cu's and Ag's filled d levels too high, so such a compound's gap is typically 0.6 to 1.1 eV too narrow, and can close."], "structure": {"origin_choice": 2, "cell": {"a": 6.597, "b": 13.865, "c": 22.554}, "sites": [["Rb", "16g", 0.125, 0.125, 0.3106], ["Ag", "16g", 0.125, 0.125, 0.5549], ["Ge", "8a", 0.125, 0.125, 0.125], ["Se", "32h", 0.0713, 0.2694, 0.4355]], "relaxed_in": "r²SCAN+rVV10", "starting_structure": "a calculated one from the Open Quantum Materials Database"}, "values": {"r²SCAN_gap_without_the_coupling_eV": 1.64, "r²SCAN_gap_with_the_coupling_eV": 1.63, "valence_top_at": "near k = (0.25, 0, 0)", "conduction_bottom_at": "Γ", "valence_spin_splitting_meV": 0, "valence_spin_splitting_coefficient_α_eV_Å": 0, "conduction_spin_splitting_meV": 0, "conduction_spin_splitting_coefficient_α_eV_Å": 0}, "measured": ["Measured on Rb2Ag2GeSe4 (orthorhombic): band gap 1.83 eV."], "ground_state": {"method": "r²SCAN+rVV10", "program": "dft", "energy_above_hull_meV_per_atom": 0, "magnetic_order": "none"}, "notes_on_the_results": {"notes": ["Without the coupling, neither edge is a threefold level that lies clear of the other bands, so no split-off energy is given."]}, "run_times": {"this_property": ["r²SCAN single point, 2 runs (18 atoms): 21 s (20 k-points) and 42 s (81 k-points) on 4 vCPUs (Intel Xeon).", "r²SCAN single point with band energies (18 atoms, 20 k-points, bands at 46 k-points): 26 s on 16 vCPUs (Intel Xeon).", "r²SCAN single point with band energies (18 atoms, 20 k-points, bands at 11 k-points): 33 s on 4 vCPUs (Intel Xeon).", "r²SCAN+SOC single point with band energies (18 atoms, 20 k-points, with a search for the band edges over many further k-points): 48 s on 16 vCPUs (Intel Xeon).", "Together these used 26 vCPU-minutes."]}}